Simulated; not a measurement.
{"formula": "K2Ce2InS6", "space_group": "C2/m", "property": "plasma frequency and Fermi velocity", "method": {"name": "r²SCAN+rVV10", "program": "The DFT code and BoltzTraP2 26.3.1", "known_error": "In our tests on 28 metals, its plasma frequencies missed the measured ones by 13% in the median and were mostly too high, most of all in the magnets Fe and FeSn, at 1.7 and 2.6 times the measured."}, "notes": ["BoltzTraP2 interpolated the bands from 504 irreducible k-points. The sums over the Fermi surface are at 300 K, without spin–orbit coupling. The plasma frequency is Drude's, unscreened. All electrons are taken to have one mean free path λ, which isn't calculated. Correlations that make electrons heavier are left out.", "These are the figures of the magnetic order that is given, and can change much with that order.", "Where Ce's 4f states lie at the Fermi level, their correlation can make the real velocity and plasma frequency far lower.", "The remaining notes are on the crystal's structure and ground state.", "r²SCAN leaves the 4f electron of trivalent Ce at the Fermi level, which can make an insulator a metal. A partly filled 4f shell has several states in r²SCAN, and a calculation can end in one that is up to 0.1 eV per atom above the lowest.", "r²SCAN+rVV10 can give a metal moments that are too large, or that the real one lacks, and can choose the wrong order."], "caution": "Some of these results are doubtful; see the notes after them.", "values": {"plasma_frequency_eV": 0.15, "rms_fermi_velocity_1e5_m_per_s": 0.14, "resistivity_times_mean_free_path_1e-16_ohm_m2": 298, "lowest_plasma_frequency_eV": 0.02, "highest_plasma_frequency_eV": 0.2, "resistivity_times_mean_free_path_along_best_axis_1e-16_ohm_m2": 189, "resistivity_times_mean_free_path_along_worst_axis_1e-16_ohm_m2": null, "spin_polarisation_of_current_percent": 100}, "structure": {"cell": {"a": 6.96, "b": 12.03, "c": 7.768, "beta": 107.14}, "sites": [["K", "4g", 0, 0.1671, 0], ["Ce", "4h", 0, 0.3334, 0.5], ["In", "2c", 0, 0, 0.5], ["S", "4i", 0.248, 0, 0.3027], ["S", "8j", 0.2287, 0.1635, 0.701]], "relaxed_in": "r²SCAN+rVV10", "starting_structure": "a calculated one from the Alexandria database"}, "ground_state": {"method": "r²SCAN+rVV10", "program": "dft", "energy_above_hull_meV_per_atom": 72, "magnetic_order": "ferromagnetic", "kind_of_order_is_decided_in_this_method": false}, "notes_on_the_results": {"notes": ["The plasma frequency is 0.20 eV along b, 0.18 along a and 0.02 normal to the ab plane, with a root mean square of 0.15.", "The resistivity times λ is 189 × 10⁻¹⁶ Ω m² along b, 215 along a and 9600 normal to the ab plane, with a harmonic mean of 298. A product of over 999 isn't given as a value, since it is only rough, and the k-mesh's noise can make it far too low.", "The mean plasma frequency is 0.15 eV for the majority spin and 0.00 eV for the minority spin, which add in squares. In these sums the two spins have 1.33 and 0.00 states per eV and atom. With one relaxation time, the current's spin polarisation is 100%, in favour of the majority spin.", "A plasma frequency under 0.2 eV may be mostly the k-mesh's noise.", "The remaining notes are on the crystal's structure and ground state.", "The magnetic order is undecided, since the lowest states are too close to rank with confidence.", "The ground state's Fermi level lies less than 0.1 eV above a gap of about 1.3 eV, with 1 electron between them for every 11 atoms, and less than 0.1 eV below a gap of about 0.6 eV, with 1 hole between them for every 11 atoms."]}, "run_times": {"this_property": ["r²SCAN+rVV10 single point with band energies, 5 runs (11 atoms, 336 k-points, spin-polarised): from 2.2 min to 3.7 min (both of those: bands at 320 k-points) on 16 vCPUs (Intel Xeon), summing to 14 min.", "BoltzTraP2, band interpolation and Boltzmann transport, 3 runs (11 atoms, 2 bands): from 2 s (77 irreducible k-points) to 3 s (504 irreducible k-points) on 4 vCPUs (AMD EPYC), summing to 7 s.", "Together these used 3.8 vCPU-hours."]}}